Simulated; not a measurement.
{"series": "Cl in place of O, in a stack of monoclinic ZrO₂(010) between TiN(001) electrodes with 5.5 more O per nm², by its depth", "what_changes": "its depth", "about": "These values are gathered from the members' own records, and the series may have further members that aren't given here. A pair of members is compared in the methods that have both. The methods disagree on it if two put it in opposite orders, each by more than any stated margin, and it's otherwise too close to tell if one is within that margin. Signs are counted likewise. A percentage is null where the mean size is within the margin. Agreement between methods doesn't show that they're right.", "quantities": [{"quantity": "the formation energy at the electrode's Fermi level, with atoms from their elements, in eV", "methods_and_checks": ["Plane-wave PAW DFT, with waves that fade out about a cutoff of 510 eV and end at 561, a shifted 2×2×1 k-mesh and 0.2 eV of Gaussian smearing, extrapolated to none. The meta-GGA r²SCAN relaxed all the atoms, and so did the screened hybrid HSE06 for a defect that was put over 3.5 Å into the oxide. The other values, with the meta-GGA LAK's and the GGA PBEsol's, are single points on r²SCAN's structures. Each functional's last run had a search for lower electronic states, and a free spin unless a note says otherwise. A hybrid gives the oxide the widest gap of these, and is the least suited to the metal. Against 10 measured barriers for electrons, in stacks with stoichiometric interfaces, HSE06 was 1.34 eV off on average (42% of their size), mostly too low. That failed our check, as it did no better between like cases than predicting no change. Against 8 measured barriers for electrons, in stacks with oxidised interfaces, HSE06 was 0.80 eV off on average (25% of their size), mostly too low. That failed our check, as it did no better between like cases than predicting no change. A defect's shift of the barrier had the measured sign in 9 of 9 cases in HSE06, as a median over sites, though 7 of those medians were under 0.1 eV. No formation energy or size of a shift was checked. The cell is neutral, so any charge on the defect comes from the electrodes, whose Fermi level sets it. Every value is for this cell's 9.2 × 10¹³ defects per cm², with no correction to a lone defect. Inside the oxide that density favours smaller charges, lowers a positive defect's levels and raises a negative one's. No value has vibrations or temperature."], "members": [{"member": "2.1 Å from the electrode's outer plane at interface 1, where O124 had two Zr and one Ti", "HSE06": 3.03, "LAK": 3.57, "r²SCAN": 3.18, "PBEsol": 2.69}, {"member": "10.4 Å from the electrode's outer plane at interface 1, in the monoclinic ZrO₂, where O199 had three Zr", "note": "Its charge state is +1 in HSE06, LAK and r²SCAN.", "HSE06": 4.45, "LAK": 4.67, "r²SCAN": 4.38}], "agreement": {"margin": 0.05, "all methods": {"on_each_member's_sign": {"agree": 2, "disagree": 0}, "on_each_pair's_order": {"agree": 1, "disagree": 0}}, "LAK against HSE06": {"on_each_member's_sign": {"agree": 2, "disagree": 0}, "on_each_pair's_order": {"agree": 1, "disagree": 0}, "mean_difference": 0.38, "mean_absolute_difference_as_percent_of_the_mean_size": 10.2, "mean_absolute_difference_in_changes_between_members_as_percent_of_their_mean_size": 22.5}, "r²SCAN against HSE06": {"on_each_member's_sign": {"agree": 2, "disagree": 0}, "on_each_pair's_order": {"agree": 1, "disagree": 0}, "mean_difference": 0.04, "mean_absolute_difference_as_percent_of_the_mean_size": 2.9, "mean_absolute_difference_in_changes_between_members_as_percent_of_their_mean_size": 15.5}}}]}